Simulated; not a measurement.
{"material": "amorphous Hf₈₄Sr₁₆ oxide", "family": "amorphous high-κ oxides", "design": {"base": "Hf", "second": "Sr", "second_percent": 16, "third": null, "third_percent": 0, "fourth": null, "fourth_percent": 0, "nitrogen": 0}, "nominal_atomic_percent": {"Hf": 29.58, "O": 64.79, "Sr": 5.63}, "method": "One cell of this glass, which learned potentials quenched from the melt and DFT then relaxed. One cell's values scatter about the glass's. Springs kept the hot anions from pairing. So fast a quench leaves more disorder than a real glass has, and the composition may really crystallise or unmix. VASP then calculated the cells in r²SCAN+rVV10 at one k-point, without spin. A cell counts as relaxed if no force is over 0.15 eV/Å. A learned potential proposes how the ions follow a strain or a field, and directions in which it slides are pinned. That can leave one cell's modulus a fifth too high. The moduli are Voigt's averages, an upper bound. Neighbours are counted within 1.32 times the cation's usual distance to its three nearest anions, and their means are over the cations. The mean bond length averages each kind of bond's median. The formation energy is from the elements' crystals and molecules, whose runs had their own cutoff and k-meshes, with no correction. The electrons' responses are plain r²SCAN's. The spectrum is of independent electrons on a finer mesh, with the empty bands raised by HSE06's shift. Tauc's line is fitted where α is 30,000 to 200,000 per cm, and no gap is given where it ends well below the cells' lowest transitions. The index is at 633 nm, from ε∞ in a finite field, with that spectrum's dispersion.", "check_against_measurements": {"summary": "Against measurements on dense films and bulk glasses of oxides and oxynitrides, this method's mean error, and its root-mean-square error in a change, were: density 1% low and 5% (45 cases); Young's modulus 18% low and 21% (29 cases); index 1% high and 3% (34 cases); dielectric constant κ 3% low and 37% (76 cases); Tauc gap 13% low and 23% (31 cases, and 1 with no value). Over amorphous materials of all sorts, they were 1% high and 2% for 50 bond lengths, and 1% high and 13% for 53 coordination numbers. No formation energy or thermal conductivity was compared.", "properties": {"density": {"bar": "met", "least_change_taken_as_resolved": "12%"}, "Young's modulus": {"bar": "missed, with an error in a change of 21% (23% among films), against a bar of 11% and 64% for predicting no change", "least_change_taken_as_resolved": "26%"}, "refractive index": {"bar": "missed, with an error in a change of 4.1% among films, against a bar of 3.5% and 19% for predicting no change", "least_change_taken_as_resolved": "7%"}, "dielectric constant κ": {"bar": "missed, with an error in a change of 37% (45% among films), against a bar of 15% and 90% for predicting no change", "least_change_taken_as_resolved": "57%"}, "Tauc gap": {"bar": "missed, with an error in a change of 23%, against a bar of 9% and 39% for predicting no change", "least_change_taken_as_resolved": "26%"}, "mean bond length": {"bar": "missed, with an error in a change of 2.7% among films, against a bar of 2% and 22% for predicting no change", "least_change_taken_as_resolved": "4%"}, "mean coordination number": {"bar": "missed, with an error in a change of 13% (15% among films), against a bar of 10% and 69% for predicting no change", "least_change_taken_as_resolved": "17%"}}}, "atoms_in_the_cell": {"Hf": 30, "O": 66, "Sr": 6}, "density_g_per_cm3": 8.453, "youngs_modulus_gpa": 131.147, "mean_coordination": 6.389, "mean_bond_length_angstrom": 2.186, "formation_energy_ev_per_atom": -3.675, "static_dielectric_constant": 16.973, "refractive_index": 2.009, "tauc_gap_ev": 5.306, "bulk_modulus_gpa": 108.577, "shear_modulus_gpa": 50.492, "electronic_dielectric_constant": 3.923, "hse06_gap_between_levels_at_gamma_ev": 5.047, "failures": [], "structure_from_the_learned_potential": {"cubic_cell_side_angstrom": 11.148, "positions_angstrom": {"Hf": [[0.453, 7.397, 0.775], [5.627, 5.598, 10.666], [1.147, 0.353, 4.476], [4.254, 2.541, 0.502], [3.014, 10.657, 6.774], [2.41, 5.707, 10.014], [7.747, 3.513, 6.793], [6.641, 3.209, 3.007], [9.93, 2.586, 4.204], [1.758, 7.385, 7.344], [8.127, 0.191, 4.883], [0.748, 4.56, 6.683], [7.74, 9.651, 7.697], [8.793, 4.718, 1.19], [2.012, 11.037, 0.827], [0.072, 5.73, 3.842], [2.931, 3.107, 4.227], [4.409, 0.271, 3.56], [4.997, 8.573, 9.15], [7.804, 2.529, 10.461], [3.747, 8.072, 1.071], [10.353, 4.845, 9.44], [6.114, 10.908, 0.067], [5.929, 1.223, 8.041], [6.641, 9.105, 3.1], [7.526, 6.441, 8.369], [3.305, 8.423, 4.44], [10.245, 8.239, 9.08], [3.676, 5.248, 2.324], [7.561, 5.996, 4.495]], "O": [[10.3, 0.463, 4.258], [0.085, 3.244, 7.998], [8.793, 7.9, 7.488], [1.205, 0.38, 6.568], [8.973, 2.043, 5.978], [4.224, 10.065, 5.26], [3.217, 9.058, 8.033], [0.367, 8.771, 7.561], [4.396, 4.644, 4.066], [5.029, 6.526, 1.311], [7.163, 5.597, 6.451], [5.855, 2.921, 6.992], [1.921, 9.005, 0.858], [1.046, 7.246, 9.775], [10.083, 4.064, 2.717], [0.276, 0.579, 0.938], [6.297, 7.494, 4.187], [4.512, 9.335, 2.698], [6.326, 10.897, 3.923], [2.426, 0.1, 2.743], [2.551, 5.56, 7.977], [3.902, 4.253, 10.426], [7.798, 2.923, 1.377], [10.48, 5.662, 0.51], [7.399, 4.694, 10.773], [5.697, 1.852, 10.176], [9.168, 9.981, 9.05], [7.549, 3.892, 4.704], [9.094, 10.353, 6.358], [6.195, 10.409, 9.14], [2.69, 1.448, 10.853], [2.99, 3.168, 1.985], [5.77, 5.372, 8.677], [7.018, 9.544, 1.202], [2.5, 3.657, 6.113], [9.661, 3.306, 10.72], [9.371, 6.569, 4.413], [1.64, 9.473, 4.839], [6.252, 8.189, 7.619], [8.656, 4.547, 8.246], [0.144, 7.371, 2.729], [1.807, 4.797, 3.415], [7.451, 5.263, 2.569], [10.553, 4.215, 5.282], [9.209, 6.574, 9.621], [0.007, 5.985, 7.89], [3.184, 7.174, 2.945], [3.937, 0.819, 7.88], [2.304, 6.244, 0.858], [10.379, 8.702, 11.117], [1.106, 4.235, 10.157], [0.89, 2.31, 3.912], [0.894, 6.506, 5.577], [7.918, 0.66, 11.097], [3.365, 7.343, 6.037], [3.067, 1.124, 4.956], [7.856, 1.98, 8.48], [3.943, 7.137, 10.167], [4.995, 2.191, 3.716], [4.493, 9.578, 10.966], [4.939, 0.783, 1.425], [6.515, 7.39, 10.044], [8.489, 9.635, 3.716], [6.765, 0.088, 6.614], [5.341, 3.978, 1.463], [8.148, 1.722, 3.498]], "Sr": [[9.389, 10.468, 1.314], [10.328, 8.597, 5.301], [4.599, 5.243, 6.541], [2.46, 2.635, 8.637], [0.666, 3.087, 1.132], [10.209, 0.86, 7.816]]}}, "structure_relaxed_by_dft": {"cubic_cell_side_angstrom": 11.086, "positions_angstrom": {"Hf": [[0.433, 7.371, 0.806], [5.563, 5.572, 10.674], [1.157, 0.286, 4.412], [4.225, 2.547, 0.49], [2.979, 10.562, 6.636], [2.385, 5.677, 9.972], [7.725, 3.476, 6.743], [6.582, 3.219, 2.996], [9.905, 2.553, 4.158], [1.775, 7.369, 7.282], [8.099, 0.174, 4.824], [0.74, 4.571, 6.663], [7.704, 9.581, 7.635], [8.727, 4.718, 1.187], [2.044, 10.973, 0.782], [0.025, 5.692, 3.825], [2.915, 3.059, 4.204], [4.412, 0.247, 3.535], [4.951, 8.532, 9.09], [7.75, 2.554, 10.361], [3.709, 8.065, 1.078], [10.293, 4.818, 9.401], [6.083, 10.883, 0.028], [5.873, 1.19, 7.959], [6.642, 9.037, 3.003], [7.46, 6.389, 8.374], [3.742, 8.253, 4.509], [10.196, 8.165, 9.023], [3.624, 5.261, 2.356], [7.394, 6.004, 4.506]], "O": [[10.243, 0.396, 4.148], [0.039, 3.256, 7.967], [8.748, 7.824, 7.461], [1.166, 0.408, 6.483], [8.941, 2.0, 5.917], [4.408, 10.041, 5.271], [3.199, 8.973, 7.945], [0.386, 8.763, 7.522], [4.414, 4.626, 4.064], [5.001, 6.548, 1.358], [7.085, 5.557, 6.448], [5.827, 2.888, 6.915], [1.879, 8.958, 0.86], [1.02, 7.204, 9.754], [10.022, 4.045, 2.705], [0.298, 0.566, 0.908], [5.994, 7.519, 4.226], [4.539, 9.32, 2.632], [6.362, 10.84, 3.773], [2.438, 0.111, 2.692], [2.47, 5.502, 7.934], [3.867, 4.235, 10.36], [7.702, 2.943, 1.351], [10.437, 5.629, 0.531], [7.357, 4.709, 10.695], [5.656, 1.855, 10.092], [9.112, 9.926, 8.992], [7.488, 3.916, 4.678], [9.067, 10.265, 6.295], [6.162, 10.349, 9.062], [2.669, 1.48, 10.768], [2.979, 3.171, 1.996], [5.694, 5.348, 8.678], [6.996, 9.488, 1.12], [2.462, 3.601, 6.086], [9.599, 3.3, 10.701], [9.227, 6.508, 4.442], [1.95, 9.436, 4.93], [6.204, 8.122, 7.571], [8.577, 4.499, 8.238], [0.059, 7.369, 2.757], [1.786, 4.78, 3.436], [7.387, 5.299, 2.568], [10.491, 4.174, 5.254], [9.134, 6.531, 9.622], [11.049, 6.0, 7.865], [3.142, 7.202, 2.969], [3.901, 0.793, 7.8], [2.274, 6.206, 0.888], [10.295, 8.65, 11.06], [1.095, 4.197, 10.115], [0.908, 2.258, 3.875], [0.865, 6.472, 5.551], [7.885, 0.695, 11.02], [3.431, 7.17, 6.065], [3.061, 1.07, 4.925], [7.811, 1.958, 8.395], [3.903, 7.112, 10.143], [4.962, 2.177, 3.692], [4.411, 9.59, 10.885], [4.926, 0.808, 1.402], [6.459, 7.367, 10.016], [8.454, 9.48, 3.694], [6.747, 0.084, 6.529], [5.293, 4.021, 1.429], [8.107, 1.743, 3.466]], "Sr": [[9.348, 10.427, 1.29], [10.302, 8.524, 5.258], [4.554, 5.087, 6.584], [2.416, 2.586, 8.558], [0.668, 3.062, 1.121], [10.16, 0.833, 7.771]]}}, "run_times": ["melt and quench on the learned potential PET-MAD-S 1.6 (with VASP's single points, to correct its pressure), 6 runs (99 to 102 atoms): 3,892 to 6,742 s each on 4 vCPUs (AMD EPYC, Intel Xeon).", "r²SCAN+rVV10 relaxation in VASP, 6 runs (99 to 102 atoms): 213 to 1,034 s each on 16 vCPUs (AMD EPYC, Intel Xeon).", "r²SCAN response to a field in VASP, 4 runs (99 to 102 atoms): 940 to 4,740 s each on 16 vCPUs (AMD EPYC, Intel Xeon).", "r²SCAN+rVV10 force constants in VASP, 4 runs (99 to 102 atoms): 525 to 1,804 s each on 16 vCPUs (AMD EPYC, Intel Xeon).", "r²SCAN+rVV10 elastic constants in VASP, 6 runs (99 to 102 atoms): 926 to 1,604 s each on 16 vCPUs (AMD EPYC, Intel Xeon).", "HSE06 levels in VASP, 4 runs (99 to 102 atoms): 108 to 294 s each on 16 vCPUs (AMD EPYC, Intel Xeon).", "r²SCAN optical spectrum in VASP, 4 runs (99 to 102 atoms): 468 to 773 s each on 16 vCPUs (AMD EPYC, Intel Xeon)."]}